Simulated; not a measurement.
{"formula": "Cu2ZnSnS4", "space_group": "I-4", "property": "vacancy", "of": {"defect": "Zn vacancy", "charge": 0}, "method": {"name": "r²SCAN supercell, relaxed in a fixed cell", "program": "dft", "known_error": "In 25 pure metals the vacancy's energy was 0.3 eV from the measured one on average and up to 1.1 eV off, and five vacancies other than O's in compounds with a gap were 0.2 to 1.1 eV too low; no alloy or metallic compound was checked, and of magnetic compounds only two oxides, whose O vacancies were 0.3 and 0.9 eV too high."}, "notes": ["It is in a supercell of 64 atoms that repeats every 10.8 Å.", "In the compound the chemical potential of Zn is at most its element's, and wherever it is lower, the vacancy costs less by as much.", "This functional tends to spread holes that may really be localised, with a distortion and a deep level, and no starting structure was made to localise a single one.", "Only the neutral defect was calculated, though in a crystal with a gap a charged one may cost less.", "The values leave out spin–orbit coupling.", "The remaining notes are on the crystal's structure and ground state.", "r²SCAN puts Cu's and Ag's filled d levels too high, so such a compound's gap is typically 0.6 to 1.1 eV too narrow, and can close."], "caution": "Some of these results are doubtful; see the notes after them.", "structure": {"cell": {"a": 5.414, "c": 10.823}, "sites": [["Cu", "2a", 0, 0, 0], ["Cu", "2c", 0, 0.5, 0.25], ["Zn", "2b", 0, 0, 0.5], ["Sn", "2d", 0, 0.5, 0.75], ["S", "8g", 0.2422, 0.2642, 0.3791]], "relaxed_in": "r²SCAN", "starting_structure": "a measured one from the Crystallography Open Database"}, "values": {"formation_energy_with_its_atom_put_in_its_element_eV": 2.27, "the_same_with_no_atom_moved_eV": 2.6, "element_as": "hcp Zn (space group P6_3/mmc)", "change_of_net_moment_muB": 0.0}, "ground_state": {"method": "r²SCAN", "program": "dft", "energy_above_hull_meV_per_atom": 2, "magnetic_order": "none"}, "notes_on_the_results": {"notes": ["Relaxing moves the nearest atoms: 4 S by 0.09 Å inwards.", "The crystal's gap in r²SCAN is 0.48 eV, and the vacancy leaves 2.0 holes in the valence band or near it. Electrons or holes crowd the band of so small a cell, and an estimate of that, 0.12 eV, has been taken off the energy. Even so, the vacancy's energy can lie 0.5 eV from a lone one's.", "A learned potential (PET-OMat) gave DFT its first guess, and found no other low minimum by pushing the atoms around this vacancy. Two further starting structures for DFT had a new bond between two of the vacancy's anions. Those gave no clearly lower form."]}, "run_times": {"this_property": ["The learned potential PET-OMat, relaxations of a supercell with a vacancy (63 atoms, 1 defect position): 22 s on 16 vCPUs (Intel Xeon).", "r²SCAN relaxation in a fixed cell, 4 runs (16 k-points): from 25 s (64 atoms, 5 steps) to 2.1 min (63 atoms, 8 steps) on 16 vCPUs (AMD EPYC), summing to 4.9 min.", "r²SCAN single point, 8 runs (63 atoms): from 22 s (16 k-points) to 2.5 min (16 k-points, spin-polarised) on 16 vCPUs (AMD EPYC), summing to 12 min.", "r²SCAN single point (8 atoms, 128 k-points): 10 s on 4 vCPUs (Intel Xeon 6975P-C).", "Together these used 4.5 vCPU-hours.", "Its runs, timed or not, include those on the perfect crystal, but not any shared ones behind its element's energy."]}}